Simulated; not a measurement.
{"formula": "AuSiF6", "space_group": "P-1", "property": "lattice thermal conductivity", "of": {"temperature_K": 300}, "method": {"name": "the phonons' Boltzmann equation with three-phonon, four-phonon and isotope scattering but none by spins, and wave-like tunnelling between branches, on forces from r²SCAN+rVV10", "program": "The DFT code, and phono3py 4.13, with our own scripts for the force constants, the four-phonon rates and the isotopes' scattering", "known_error": "In our test of r²SCAN+rVV10 near 300 K on 14 crystals of layers or chains, and none of molecules, it was typically a factor of 1.4 from the measured value, and mostly too high. None of those was a metal or a magnet, or held hydrogen. Our first tests had four-phonon rates from the quartic constants alone. With this record's method, on r²SCAN's or r²SCAN+rVV10's forces from the DFT code, 68 crystals' conductivities near 300 K lay a median of 12% above their measured values, and missed them by a factor of 1.3 on average. Most of those have no molecular ion."}, "notes": ["The crystal is taken as perfectly ordered, and any mixing of its elements on one kind of site, as in a solid solution, would usually lower the conductivity, and greatly if their masses differ widely.", "The conductivity is a mean over directions, for the perfect lattice as it is at 0 K, whether or not that survives to this temperature.", "The force constants were fitted to the forces in 176 randomly displaced supercells, with Born charges found by perturbation theory with PBEsol+U, on the crystal as relaxed in that, with a U of 2.5 eV on Au.", "Across weak bonds the value is the least sure: in three layered crystals, other random supercells moved it by 11 to 24%, and the ratio of the best direction to the worst by up to 37%.", "The forces are those of the ferromagnetic state that was calculated, at 0 K. Heat that the spins carry is left out, and so is their scattering of phonons. That scattering would lower the lattice's part, above all where the spins are disordered. In our test at 300 K, MnF₂, MnO and MnTe, and NiO and Fe₂O₃ with a U, came out at 0.7 to 1.4 times their measured conductivities, but Cr₂O₃ at 3.4 times.", "The strongest bonds set the cubic forces' share, which says little of a loosely held atom.", "The carriers' medians are weighted by the heat that each mode carries, and that of the free path needn't be the product of the other two. These medians follow whichever modes still carry the heat, so more scattering can raise them.", "The carriers' speed along a direction is only its part that way, and the figures that name no direction are of the mean.", "Branches are counted from the lowest at each wavevector.", "The phonons' mesh has 1,331 wavevectors, and a listed mode's share of the heat is that of all its equivalent wavevectors together. The modes nearest Γ also stand for the longer waves that the mesh misses, so their shares, and those of the lowest frequencies, depend on the mesh.", "Tunnelling between branches is in the conductivity, and is left out of the shares of the heat and of the medians.", "An element's sites are numbered in the order in which the structure lists them.", "The heat capacity and the diffusivity too are the vibrations' alone.", "Wavevectors q are in the reciprocal axes of the conventional cell.", "The values leave out spin–orbit coupling.", "The remaining notes are on the crystal's structure and ground state.", "Without a U, the gap in r²SCAN+rVV10 of a compound with moments on an open d shell can be several times too narrow.", "With spin–orbit coupling a gap in r²SCAN+rVV10 is usually too narrow, so it needn't be nearer the real one than the gap without.", "r²SCAN+rVV10 can choose the wrong magnetic order, or give one to a crystal that really has none."], "caution": "Some of these results are doubtful; see the notes after them.", "values": {"conductivity_W_per_m_K": 3.6, "conductivity_by_axis_W_per_m_K": {"a": 4.7, "b": 3.0, "c": 4.4}, "principal_conductivities_W_per_m_K": [1.6, 4.3, 4.7], "isotopically_pure_conductivity_W_per_m_K": 3.6, "conductivity_in_100_nm_grains_W_per_m_K": 2.8, "conductivity_by_axis_within_one_100_nm_grain_W_per_m_K": {"a": 3.8, "b": 2.4, "c": 3.5}, "frequency_below_which_heat_is_carried_in_100_nm_grains_cm-1": {"50%": 51, "90%": 432}, "percent_of_heat_by_the_lowest_three_branches_in_100_nm_grains": 70, "lattice_thermal_diffusivity_mm2_per_s": 1.3, "isochoric_heat_capacity_MJ_per_m3_K": 2.64, "heat_carriers": {"median_free_path_nm": 14, "median_speed_km_per_s": 2.3, "median_lifetime_ps": 6.4, "percent_of_heat_capacity_that_carries_half_the_heat": 1.8}, "heat_carriers_along_the_best_direction": {"median_speed_km_per_s": 1.9, "median_lifetime_ps": 5.9, "percent_of_heat_capacity_that_carries_half_the_heat": 1.4}, "heat_carriers_along_the_worst_direction": {"median_speed_km_per_s": 1.8, "median_lifetime_ps": 7.3, "percent_of_heat_capacity_that_carries_half_the_heat": 0.42}, "frequency_below_which_heat_is_carried_cm-1": {"50%": 42, "90%": 314}, "percent_of_heat_by_frequency_cm-1": {"0 to 100": 79, "100 to 200": 9, "200 to 300": 2, "300 to 400": 1, "400 to 500": 4, "500 to 600": 1, "over 600": 4}, "percent_of_heat_by_branch": {"1": 31, "2": 26, "3": 19, "4": 3, "5": 2, "6": 4, "7 to 24": 15}, "modes_that_carry_the_most_heat": [{"branch": 3, "at": "q = (0, 0, 1/11)", "equivalent_wavevectors": 2, "frequency_cm-1": 24, "speed_km_per_s": 3.8, "lifetime_ps": 47, "percent_of_heat": 2.3}, {"branch": 3, "at": "q = (0, 1/11, 1/11)", "equivalent_wavevectors": 2, "frequency_cm-1": 26, "speed_km_per_s": 4.1, "lifetime_ps": 31, "percent_of_heat": 1.9}, {"branch": 3, "at": "q = (1/11, 0, 0)", "equivalent_wavevectors": 2, "frequency_cm-1": 28, "speed_km_per_s": 4.3, "lifetime_ps": 24, "percent_of_heat": 1.6}, {"branch": 2, "at": "q = (0, 1/11, 1/11)", "equivalent_wavevectors": 2, "frequency_cm-1": 18, "speed_km_per_s": 3.4, "lifetime_ps": 37, "percent_of_heat": 1.5}, {"branch": 3, "at": "q = (1/11, 1/11, 0)", "equivalent_wavevectors": 2, "frequency_cm-1": 27, "speed_km_per_s": 4.3, "lifetime_ps": 22, "percent_of_heat": 1.5}, {"branch": 1, "at": "q = (1/11, 0, 0)", "equivalent_wavevectors": 2, "frequency_cm-1": 15, "speed_km_per_s": 3.1, "lifetime_ps": 35, "percent_of_heat": 1.2}, {"branch": 2, "at": "q = (1/11, 1/11, 1/11)", "equivalent_wavevectors": 2, "frequency_cm-1": 18, "speed_km_per_s": 2.7, "lifetime_ps": 46, "percent_of_heat": 1.1}, {"branch": 1, "at": "q = (1/11, 1/11, 0)", "equivalent_wavevectors": 2, "frequency_cm-1": 9, "speed_km_per_s": 3.0, "lifetime_ps": 32, "percent_of_heat": 1.0}], "heat_capacity_weighted_anharmonic_linewidth_percent_of_frequency": 2.8, "cubic_forces_at_classical_thermal_displacements_percent_of_harmonic": 16, "four_phonon_percent_of_heat_carrying_phonons_scattering": 13, "tunnelling_percent_of_conductivity": 6}, "structure": {"cell": {"a": 4.778, "b": 5.176, "c": 5.079, "alpha": 66.77, "beta": 89.24, "gamma": 59.21}, "sites": [["Au", "1a", 0, 0, 0], ["Si", "1f", 0.5, 0, 0.5], ["F", "2i", 0.1308, 0.1795, 0.2568], ["F", "2i", 0.27, 0.1719, 0.7184], ["F", "2i", 0.4975, 0.3426, 0.3182]], "relaxed_in": "r²SCAN+rVV10", "starting_structure": "a guess, made by putting other elements into a known structure and scaling its cell"}, "ground_state": {"method": "r²SCAN+rVV10", "program": "dft", "energy_above_hull_meV_per_atom": 43, "magnetic_order": "ferromagnetic", "kind_of_order_is_decided_in_this_method": false}, "notes_on_the_results": {"notes": ["Those differ slightly, which adds to the error of any difference between the runs, and can by itself fail a check.", "The isotopes' scattering is by Tamura's formula, with each atom's density of modes from our own sum over 41,666 wavevectors, in place of phono3py's widths.", "The four-phonon rates are our own sum of the golden rule. Beside the quartic constants, their amplitude has the cubic ones in second order, which cancel much of the quartic term where stiff bonds swing.", "Resonances, which the three-phonon rates already count, are subtracted from the four-phonon ones, and a rate that then falls below zero is set to zero.", "The direction of the lowest principal value lies 3° from the normal to a and c.", "The conductivity would be 15% higher without four-phonon scattering, and 2% lower in the relaxation-time approximation.", "Our own correction for the longest sound waves, which phono3py's mesh samples poorly, gives 10% of the conductivity.", "The grains' walls are taken to scatter every phonon. The conductivity in grains includes 0.20 W/(m K) of tunnelling, which was calculated again with the walls' scattering added to the modes' widths. The values by axis within one grain include tunnelling.", "Tunnelling isn't calculated again for the mean values without four-phonon scattering and with one isotope of each element, but is held at 0.20 W/(m K).", "By the fitted force constants, the lowest optical mode at Γ is 78 cm⁻¹, with 100% of its kinetic energy on F (54% on F1 and 31% on F3); and the lowest mode of the waves that double the cell, at q = (0, 1/2, 0), is 19 cm⁻¹, moving the atoms mostly along a, with 60% of its kinetic energy on Au and 32% on F (11% on F2 and 11% on F1). Under 40 cm⁻¹ the fit can be off by tens of cm⁻¹, and can hide a weak instability. A mode can be low because its atoms are heavy, so these shares needn't show which atom is held most loosely.", "In its harmonic spectrum, by frozen waves, a mode at Γ or on the zone's boundary is too soft, beside the calculation's noise, to be sure of its frequency or that it's real.", "The remaining notes are on the crystal's structure and ground state.", "The crystal's relaxation moved far from the starting structure.", "The magnetic order is undecided, since the lowest states are too close to rank with confidence.", "The gap depends on the order: in r²SCAN+rVV10 and on the same k-points, another state, with opposed spins and no net moment, has a gap that is 0.11 eV wider."]}, "run_times": {"this_property": ["Drawing of randomly displaced supercells: 2 s on 4 vCPUs (AMD EPYC).", "r²SCAN+rVV10 single point, 162 runs (spin-polarised): from 6 s (24 atoms, 16 k-points) to 47 s (40 atoms, 50 k-points) on 16 vCPUs (AMD EPYC), summing to 33 min.", "r²SCAN+rVV10 single point, 20 runs (spin-polarised): from 31 s (24 atoms, 24 k-points) to 1.8 min (40 atoms, 12 k-points) on 16 vCPUs (AMD EPYC), summing to 20 min.", "PBEsol+U single point, 4 runs (8 atoms, spin-polarised): from 7 s (48 k-points, light settings) to 11 s (100 k-points) on 4 vCPUs (AMD EPYC), summing to 35 s.", "PBEsol+U search for the lowest filling of the orbitals, 2 runs (8 atoms, 3×3×3 k-mesh, spin-polarised, light settings): 5 s each on 4 vCPUs (AMD EPYC).", "PBEsol+U relaxation, 2 runs (8 atoms, spin-polarised): 14 s (100 k-points, 11 steps) and 16 s (392 k-points, 2 steps) on 16 vCPUs (AMD EPYC).", "PBEsol+U single point with band energies, 2 runs (8 atoms, 392 k-points, spin-polarised): 13 s (bands at 90 k-points) and 16 s (bands at 304 k-points) on 16 vCPUs (AMD EPYC).", "PBEsol+U DFPT permittivity and Born charges with their ground state (8 atoms, 150 k-points, further k-points of its own for the field's response, spin-polarised): 24 s on 16 vCPUs (AMD EPYC).", "phono3py and our own script, phonon Boltzmann transport with three-phonon scattering and randomly sampled four-phonon processes, after a fit of force constants to given forces (8 atoms, 1,331 three-phonon q-points): 17 min on 16 vCPUs (AMD EPYC).", "Together these used 19 vCPU-hours."]}}